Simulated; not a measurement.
{"formula": "CoInPaS3", "space_group": "Cmcm", "property": "magnetic ground state among collinear orders", "method": {"name": "r²SCAN", "program": "dft", "known_error": "On compounds of Ce, Yb and the actinides in our tests, it told rightly whether a magnet has a net moment or is an antiferromagnet in 29 of 41, and gave moments to 30 of 43 that have no magnetic order. Its competing phases and elements may have used any of our builds. Put on one zero, their energies agreed within 0.13 meV per atom in nine of ten, but about one magnetic run in fifty ended in another state."}, "notes": ["The moments are spins alone, and a site's is that within a sphere whose radius is about 0.4 of its atom's shortest bond.", "A label such as S1 counts that element's sites, in the structure's order.", "The values with spin–orbit coupling rest on a further run, with no atom moved and the spins started along c. All the others leave it out.", "Few compounds of Pa have been made, so a missing competing phase is likelier than usual.", "A partly filled 5f shell has several states in r²SCAN, and a calculation can end in one that is up to 0.1 eV per atom above the lowest, with another gap and another ranking of the magnetic orders. In our tests, r²SCAN's volumes for metals with moments on uranium, plutonium or americium ran from 6% too small to 15% too large.", "Without a U, r²SCAN can turn an insulating sulfide or selenide with moments into a metal, as r²SCAN did GaV₄S₈ in our tests, though most such metals had no gap in HSE06 either.", "r²SCAN can give a metal moments that are too large, or that the real one lacks, and can choose the wrong order.", "r²SCAN puts the magnetic metals Cr, Fe and Co too low in energy beside many of their compounds, so this crystal's energy above the hull may be too high."], "caution": "Some of these results are doubtful; see the notes after them.", "values": {"magnetic_order": "ferrimagnetic", "kind_of_order_is_decided_in_this_method": false, "net_moment_μB_per_formula_unit": 1.0, "magnetisation_T": 0.084, "site_moments_μB": {"Co": 1.7, "Pa": -0.52, "S1": 0.04}, "spin_polarisation_at_fermi_level_percent": -100, "whole_band_gap_of_the_insulating_spin_eV": 1.49, "with_spin_orbit": {"sizes_of_spin_moments_μB": {"Co": 1.67, "Pa": 0.48}, "net_spin_moment_μB_per_formula_unit": 1.02}, "without_it_on_the_same_k_points": {"sizes_of_spin_moments_μB": {"Co": 1.7, "Pa": 0.52}, "net_spin_moment_μB_per_formula_unit": 1.0}, "list_of_orders": [{"order": "parallel spins on Co with Pa opposed", "energy_meV_per_magnetic_atom": 0}, {"order": "spins opposed in none of the Co–Co pairs at 3.75 Å, none at 5.12 Å and all at 7.55 Å", "energy_meV_per_magnetic_atom": 0.2}, {"order": "spins opposed in none of the Co–Co pairs at 3.75 Å, half at 5.12 Å and all at 7.55 Å (0.6 μB on only half of the Pa)", "energy_meV_per_magnetic_atom": 15.5}, {"order": "spins opposed in none of the Co–Co pairs at 3.75 Å, half at 5.12 Å and half at 7.55 Å (0.6 μB on only half of the Pa)", "energy_meV_per_magnetic_atom": 15.8}, {"order": "spins opposed in all of the Co–Co pairs at 3.75 Å, all at 5.12 Å and half at 7.55 Å (no moment on Pa)", "energy_meV_per_magnetic_atom": 40}]}, "structure": {"cell": {"a": 3.755, "b": 14.629, "c": 10.053}, "sites": [["Co", "4c", 0, 0.4675, 0.25], ["In", "4c", 0, 0.7521, 0.25], ["Pa", "4a", 0, 0, 0], ["S", "4c", 0, 0.0639, 0.25], ["S", "8f", 0, 0.374, 0.0687]], "relaxed_in": "r²SCAN", "starting_structure": "a calculated one from the Alexandria database"}, "ground_state": {"method": "r²SCAN", "program": "dft", "energy_above_hull_meV_per_atom": 77}, "notes_on_the_results": {"notes": ["By their coarse meshes of k-points, the list's energies can be several meV off.", "The polarisation is averaged over about 0.1 eV, and is negative since it favours the minority spin.", "The moments on protactinium are the spins alone, without the orbital moment, which opposes the spin and is usually as large or larger. The real moments on protactinium, and their order, may be quite different, and in many such metals they vanish.", "The magnetic order is undecided, since the lowest states are too close to rank with confidence. One of them has opposed spins and no net moment, and the values are for another. Spins are opposed in all of the Co–Pa pairs at 3.17 Å and in none of the Co–Co pairs at 3.75 Å.", "This is the lowest state found from 16 collinear starts. The list's distances and energies, per Co or Pa atom, are from rougher runs with fewer k-points, on the structure relaxed from parallel spins. With the full k-points, and relaxed only where that promised a gain, the best other state whose large spins aren't parallel lies 0.3 meV per Co or Pa atom higher. The list leaves out further states, from +16.2 up.", "It is a half-metal, with its gap in the majority spin. DFT can miss strong correlation in the 5f bands of protactinium, so the real states at the Fermi level may be quite different."]}}